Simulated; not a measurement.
{"material": "amorphous Hf₇₅Al₁₉Si₆ oxide", "family": "amorphous high-κ oxides", "design": {"base": "Hf", "second": "Si", "second_percent": 6, "third": "Al", "third_percent": 19, "fourth": null, "fourth_percent": 0, "nitrogen": 0}, "nominal_atomic_percent": {"Al": 6.54, "Hf": 25.82, "O": 65.58, "Si": 2.07}, "method": "One cell of this glass, which learned potentials quenched from the melt and DFT then relaxed. One cell's values scatter about the glass's. Springs kept the hot anions from pairing. So fast a quench leaves more disorder than a real glass has, and the composition may really crystallise or unmix. VASP then calculated the cells in r²SCAN+rVV10 at one k-point, without spin. A cell counts as relaxed if no force is over 0.15 eV/Å. A learned potential proposes how the ions follow a strain or a field, and directions in which it slides are pinned. That can leave one cell's modulus a fifth too high. The moduli are Voigt's averages, an upper bound. Neighbours are counted within 1.32 times the cation's usual distance to its three nearest anions, and their means are over the cations. The mean bond length averages each kind of bond's median. The formation energy is from the elements' crystals and molecules, whose runs had their own cutoff and k-meshes, with no correction. The electrons' responses are plain r²SCAN's. The spectrum is of independent electrons on a finer mesh, with the empty bands raised by HSE06's shift. Tauc's line is fitted where α is 30,000 to 200,000 per cm, and no gap is given where it ends well below the cells' lowest transitions. The index is at 633 nm, from ε∞ in a finite field, with that spectrum's dispersion.", "check_against_measurements": {"summary": "Against measurements on dense films and bulk glasses of oxides and oxynitrides, this method's mean error, and its root-mean-square error in a change, were: density 1% low and 5% (45 cases); Young's modulus 18% low and 21% (29 cases); index 1% high and 3% (34 cases); dielectric constant κ 3% low and 37% (76 cases); Tauc gap 13% low and 23% (31 cases, and 1 with no value). Over amorphous materials of all sorts, they were 1% high and 2% for 50 bond lengths, and 1% high and 13% for 53 coordination numbers. No formation energy or thermal conductivity was compared.", "properties": {"density": {"bar": "met", "least_change_taken_as_resolved": "12%"}, "Young's modulus": {"bar": "missed, with an error in a change of 21% (23% among films), against a bar of 11% and 64% for predicting no change", "least_change_taken_as_resolved": "26%"}, "refractive index": {"bar": "missed, with an error in a change of 4.1% among films, against a bar of 3.5% and 19% for predicting no change", "least_change_taken_as_resolved": "7%"}, "dielectric constant κ": {"bar": "missed, with an error in a change of 37% (45% among films), against a bar of 15% and 90% for predicting no change", "least_change_taken_as_resolved": "57%"}, "Tauc gap": {"bar": "missed, with an error in a change of 23%, against a bar of 9% and 39% for predicting no change", "least_change_taken_as_resolved": "26%"}, "mean bond length": {"bar": "missed, with an error in a change of 2.7% among films, against a bar of 2% and 22% for predicting no change", "least_change_taken_as_resolved": "4%"}, "mean coordination number": {"bar": "missed, with an error in a change of 13% (15% among films), against a bar of 10% and 69% for predicting no change", "least_change_taken_as_resolved": "17%"}}}, "atoms_in_the_cell": {"Al": 6, "Hf": 26, "O": 65, "Si": 2}, "density_g_per_cm3": 8.386, "youngs_modulus_gpa": 146.341, "mean_coordination": 6.088, "mean_bond_length_angstrom": 2.052, "formation_energy_ev_per_atom": -3.616, "static_dielectric_constant": 15.93, "refractive_index": 2.024, "tauc_gap_ev": 5.683, "bulk_modulus_gpa": 130.674, "shear_modulus_gpa": 55.713, "electronic_dielectric_constant": 3.988, "hse06_gap_between_levels_at_gamma_ev": 5.421, "failures": [], "structure_from_the_learned_potential": {"cubic_cell_side_angstrom": 10.574, "positions_angstrom": {"Al": [[4.119, 3.709, 7.703], [7.146, 2.553, 3.947], [6.862, 8.399, 2.177], [3.96, 3.172, 0.232], [1.51, 10.076, 1.133], [4.296, 8.624, 10.548]], "Hf": [[0.796, 8.555, 8.021], [3.572, 0.431, 8.894], [8.667, 5.617, 3.216], [7.711, 2.924, 1.155], [6.901, 4.821, 6.783], [8.759, 9.359, 5.258], [1.229, 3.995, 5.222], [6.191, 9.702, 7.215], [0.606, 4.131, 1.071], [10.467, 1.426, 2.904], [1.162, 3.964, 8.38], [3.835, 7.294, 7.698], [6.393, 1.87, 9.058], [0.744, 6.916, 5.197], [3.184, 6.581, 2.982], [2.756, 5.996, 10.382], [8.632, 8.834, 9.889], [5.37, 0.715, 1.52], [3.438, 9.387, 4.494], [1.355, 1.198, 6.585], [9.923, 1.407, 9.659], [6.034, 7.317, 4.957], [9.186, 5.636, 9.652], [8.846, 1.883, 6.248], [2.932, 1.686, 3.405], [6.15, 5.931, 0.309]], "O": [[8.008, 1.314, 10.5], [7.51, 4.538, 10.495], [2.002, 8.081, 3.887], [7.22, 8.711, 3.857], [7.382, 3.194, 5.675], [8.473, 5.168, 7.878], [1.005, 1.981, 4.615], [2.912, 0.567, 5.337], [2.487, 3.109, 6.901], [2.18, 5.689, 4.532], [4.422, 4.864, 0.626], [1.397, 2.835, 2.396], [10.158, 0.255, 6.179], [4.699, 8.757, 6.015], [7.28, 9.701, 8.827], [8.282, 1.862, 8.16], [10.536, 2.94, 6.716], [1.151, 1.784, 8.653], [8.502, 8.783, 1.44], [4.496, 9.092, 8.598], [0.749, 5.551, 9.758], [9.751, 7.516, 3.568], [5.247, 0.893, 7.583], [2.067, 10.181, 7.722], [7.633, 7.052, 10.003], [3.057, 3.486, 4.327], [8.879, 1.897, 4.153], [2.244, 3.771, 10.372], [5.684, 9.153, 1.121], [1.728, 0.155, 2.773], [5.232, 0.441, 10.096], [3.423, 7.513, 1.138], [7.543, 3.981, 2.903], [6.843, 6.631, 2.074], [7.368, 8.28, 6.293], [4.851, 4.109, 6.123], [10.233, 5.041, 4.327], [4.639, 7.966, 3.575], [9.634, 2.781, 1.646], [3.72, 1.946, 1.517], [10.133, 10.009, 9.042], [1.908, 5.581, 1.707], [0.237, 0.704, 0.777], [9.574, 5.481, 1.354], [4.347, 0.081, 3.194], [7.443, 5.871, 4.927], [10.187, 8.232, 6.289], [10.078, 3.517, 9.737], [5.515, 6.447, 6.827], [0.502, 8.642, 1.374], [5.798, 2.642, 0.382], [2.275, 7.642, 9.122], [6.978, 1.427, 2.462], [4.777, 5.489, 3.887], [9.882, 7.521, 9.027], [3.256, 5.217, 8.344], [2.937, 9.976, 0.066], [2.177, 7.73, 6.545], [7.52, 0.218, 5.983], [0.84, 5.347, 6.743], [5.935, 3.739, 8.272], [9.739, 10.014, 3.396], [5.346, 2.744, 3.92], [3.952, 2.472, 9.096], [4.78, 6.972, 9.729]], "Si": [[9.87, 8.708, 2.419], [4.573, 4.011, 4.55]]}}, "structure_relaxed_by_dft": {"cubic_cell_side_angstrom": 10.531, "positions_angstrom": {"Al": [[4.113, 3.687, 7.67], [7.118, 2.5, 3.941], [6.846, 8.377, 2.173], [3.943, 3.162, 0.238], [1.53, 10.003, 1.154], [4.29, 8.592, 10.474]], "Hf": [[0.773, 8.521, 7.992], [3.531, 0.451, 8.867], [8.608, 5.59, 3.205], [7.677, 2.906, 1.158], [6.877, 4.821, 6.755], [8.722, 9.342, 5.242], [1.225, 3.976, 5.195], [6.127, 9.686, 7.142], [0.605, 4.107, 1.064], [10.443, 1.406, 2.897], [1.157, 3.961, 8.334], [3.805, 7.269, 7.646], [6.377, 1.846, 9.016], [0.724, 6.888, 5.161], [3.166, 6.538, 2.967], [2.735, 5.983, 10.332], [8.555, 8.845, 9.842], [5.355, 0.698, 1.503], [3.389, 9.351, 4.436], [1.356, 1.185, 6.556], [9.899, 1.411, 9.651], [6.001, 7.297, 4.923], [9.143, 5.64, 9.635], [8.809, 1.887, 6.237], [2.95, 1.686, 3.392], [6.112, 5.932, 0.322]], "O": [[7.98, 1.269, 10.48], [7.458, 4.533, 10.467], [1.959, 8.032, 3.843], [7.18, 8.704, 3.847], [7.348, 3.18, 5.65], [8.447, 5.145, 7.861], [1.011, 1.966, 4.596], [2.913, 0.562, 5.321], [2.491, 3.086, 6.871], [2.194, 5.671, 4.547], [4.406, 4.844, 0.642], [1.408, 2.814, 2.39], [10.113, 0.251, 6.152], [4.652, 8.715, 5.97], [7.22, 9.722, 8.76], [8.272, 1.866, 8.151], [10.509, 2.922, 6.701], [1.178, 1.765, 8.641], [8.474, 8.76, 1.433], [4.468, 9.061, 8.546], [0.739, 5.547, 9.724], [9.687, 7.473, 3.547], [5.203, 0.924, 7.536], [2.054, 10.129, 7.688], [7.573, 7.061, 9.973], [3.048, 3.479, 4.306], [8.858, 1.874, 4.14], [2.237, 3.762, 10.338], [5.683, 9.106, 1.09], [1.759, 0.114, 2.801], [5.201, 0.431, 10.04], [3.436, 7.482, 1.126], [7.514, 3.935, 2.909], [6.843, 6.607, 2.1], [7.332, 8.261, 6.271], [4.843, 4.093, 6.095], [10.198, 5.016, 4.295], [4.604, 7.935, 3.543], [9.61, 2.736, 1.604], [3.696, 1.92, 1.492], [10.074, 9.989, 9.0], [1.886, 5.567, 1.706], [0.259, 0.668, 0.802], [9.521, 5.445, 1.345], [4.356, 0.073, 3.177], [7.415, 5.85, 4.916], [10.126, 8.19, 6.263], [10.044, 3.514, 9.691], [5.492, 6.43, 6.794], [0.52, 8.573, 1.37], [5.778, 2.616, 0.386], [2.258, 7.622, 9.082], [6.964, 1.393, 2.457], [4.779, 5.455, 3.851], [9.822, 7.516, 9.017], [3.24, 5.192, 8.309], [2.938, 9.93, 0.074], [2.145, 7.707, 6.507], [7.466, 0.249, 5.944], [0.825, 5.325, 6.727], [5.92, 3.728, 8.244], [9.722, 9.964, 3.387], [5.313, 2.697, 3.899], [3.94, 2.474, 9.07], [4.753, 6.937, 9.66]], "Si": [[9.838, 8.66, 2.404], [4.567, 3.988, 4.525]]}}, "run_times": ["melt and quench on the learned potential PET-MAD-S 1.6 (with VASP's single points, to correct its pressure), 5 runs (96 to 104 atoms): 5,574 to 7,128 s each on 4 vCPUs (AMD EPYC).", "r²SCAN+rVV10 relaxation in VASP, 6 runs (96 to 104 atoms): 224 to 727 s each on 16 vCPUs (AMD EPYC, Intel Xeon).", "r²SCAN response to a field in VASP, 4 runs (96 to 104 atoms): 964 to 1,831 s each on 16 vCPUs (AMD EPYC, Intel Xeon).", "r²SCAN+rVV10 force constants in VASP, 4 runs (96 to 104 atoms): 486 to 741 s each on 16 vCPUs (AMD EPYC, Intel Xeon).", "r²SCAN+rVV10 elastic constants in VASP, 5 runs (96 to 104 atoms): 764 to 1,827 s each on 16 vCPUs (AMD EPYC, Intel Xeon).", "HSE06 levels in VASP, 4 runs (96 to 104 atoms): 253 to 365 s each on 16 vCPUs (AMD EPYC, Intel Xeon).", "r²SCAN optical spectrum in VASP, 4 runs (96 to 104 atoms): 489 to 596 s each on 16 vCPUs (AMD EPYC, Intel Xeon).", "melt and quench on the learned potential PET-MAD-S 1.6 (99 atoms): 4,615 s on 4 vCPUs (Intel Xeon).", "r²SCAN+rVV10 elastic constants in VASP, with no result: 1,323 s on 16 vCPUs (AMD EPYC)."]}